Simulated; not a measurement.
{"formula": "C9H9Br2CuN2", "space_group": "C2/m", "property": "effective masses", "method": {"name": "r²SCAN+rVV10 without spin–orbit coupling or phonons, as the bare bands' conductivity masses, averaged over each edge's carriers at 300 K", "program": "The DFT code and BoltzTraP2 26.3.1"}, "notes": ["A carrier's mass is the harmonic mean over directions.", "The distance to the next band is the least at one k-point, among the states within 0.1 eV of the edge.", "Values are capped at 50 mₑ. A heavier mass is only rough, and the interpolation's noise can make it far too light.", "Coordinates of k are in the reciprocal axes of the conventional cell.", "The remaining notes are on the crystal's structure and ground state.", "r²SCAN binds monovalent Cu in halides too weakly against divalent Cu and the metal, by 0.3 to 0.5 eV for each Cu atom in our tests against measurement. So it makes the real CuCl, CuBr and CuI unstable, and halides with less Cu too stable.", "r²SCAN+rVV10 puts Cu's and Ag's filled d levels too high, so such a compound's gap is typically 0.6 to 1.1 eV too narrow, and can close."], "caution": "Some of these results are doubtful; see the notes after them.", "structure": {"cell": {"a": 15.306, "b": 6.165, "c": 10.927, "beta": 97.45}, "sites": [["N", "4i", 0.1091, 0, 0.5449], ["N", "4i", 0.2101, 0, 0.775], ["H", "4i", 0.0015, 0, 0.6405], ["H", "4i", 0.0926, 0, 0.8491], ["H", "4i", 0.1973, 0, 0.3585], ["H", "4i", 0.2167, 0, 0.9664], ["H", "4i", 0.3612, 0, 0.3711], ["H", "4i", 0.386, 0, 0.7662], ["H", "4i", 0.4531, 0, 0.5765], ["H", "8j", 0.1965, 0.3558, 0.0934], ["Cu", "4g", 0, 0.288, 0], ["C", "4i", 0.0729, 0, 0.6476], ["C", "4i", 0.1228, 0, 0.7649], ["C", "4i", 0.1984, 0, 0.5546], ["C", "4i", 0.2394, 0, 0.4465], ["C", "4i", 0.2523, 0, 0.671], ["C", "4i", 0.2618, 0, 0.8973], ["C", "4i", 0.3297, 0, 0.4547], ["C", "4i", 0.3443, 0, 0.6783], ["C", "4i", 0.3818, 0, 0.5704], ["Br", "4i", 0.0921, 0, 0.121], ["Br", "4i", 0.4252, 0, 0.1441]], "relaxed_in": "r²SCAN+rVV10", "starting_structure": "a measured one from the Crystallography Open Database"}, "values": {"electron_mass_mₑ": 4.8, "electron_masses_by_direction_mₑ": {"at 18° from [10−1]": 3.0, "along b": 4.5, "along [101]": 14}, "electron_density_of_states_mass_mₑ": 6.6, "effective_density_of_conduction_states_at_300_K_per_cm3": 4.3e+20, "conduction_bottom_at": "near k = (0.38, 0.02, 0.16)", "distance_to_the_next_conduction_band_eV": 0.24, "hole_mass_mₑ": 14, "hole_masses_by_direction_mₑ": {"along b": 5.3, "at 13° from [10−1]": "over 50", "at 20° from the normal to the ab plane": "over 50"}, "hole_density_of_states_mass_mₑ": 19, "effective_density_of_valence_states_at_300_K_per_cm3": 2.1e+21, "valence_top_at": "zone-boundary point k = (0.5, 0.5, 0)", "distance_to_the_next_valence_band_eV": 0.0}, "ground_state": {"method": "r²SCAN+rVV10", "program": "dft", "energy_above_hull_meV_per_atom": 247, "magnetic_order": "none"}, "notes_on_the_results": {"notes": ["Holes, whose edge lies at the zone-boundary point k = (0.5, 0.5, 0): 5.35 mₑ along b, 58 at 13° from [10−1] and 210 at 20° from the normal to the ab plane, with a harmonic mean of 14.4. Their density-of-states mass, with all bands and valleys, is 18.9 mₑ. At the edge's own wavevector, the next band lies 0.01 eV lower. Among the states within 0.1 eV of the edge, that vertical distance falls to zero.", "HSE06 puts the conduction bottom at Γ, so the electrons' masses may differ from these.", "HSE06 puts the valence top at zone-boundary point k = (1, 0, 0), so the holes' masses may differ from these.", "The gap of these bands, 0.34 eV, is well under HSE06's with spin–orbit coupling, 1.21, so their edges may be other states than the real ones, or have other shapes."], "on_the_method": {"known_error": "We have no test on bands as narrow as its electrons' and holes', whose masses depend strongly on the functional, and whose real carriers often hop as small polarons."}}, "run_times": {"this_property": ["r²SCAN+rVV10 single point with band energies, 6 runs (46 atoms, 50 k-points): from 12 s (bands at 2 k-points) to 2.6 min (bands at 320 k-points) on 16 vCPUs, summing to 5.2 min.", "BoltzTraP2, band interpolation and Boltzmann transport (46 atoms, 7 bands, 501 irreducible k-points): 4 s on 4 vCPUs (AMD EPYC).", "Together these used 83 vCPU-minutes."]}}